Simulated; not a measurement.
{"formula": "WTe3SeBr", "space_group": "P-1", "property": "Bader charges", "method": {"name": "r²SCAN+rVV10, with Bader's analysis of the density", "program": "our DFT code", "known_error": "In our tests on over 100 crystals, our DFT code's and VASP's mean charges of an element differed by 0.01 e in the median, and by about 0.3 e at most, in perchlorates, where our DFT code's match a calculation with all the electrons."}, "notes": ["Sites are numbered by element in the order of the structure's list, and are given only where an element's atoms differ by 0.05 e or more.", "A Bader charge is not an oxidation state: in a salt it's usually smaller, and in an alloy it also counts how the atoms share the space.", "Our own script averages the atoms' charges, and gives any maximum of the density on a bond between two like atoms of a non-metal or metalloid to those atoms.", "The values leave out spin–orbit coupling.", "The remaining notes are on the crystal's structure and ground state.", "Without spin–orbit coupling, a narrow gap in r²SCAN+rVV10 of a compound of Sb, Te, Hg or Tl can be too wide as well as too narrow."], "caution": "The crystal's structure or ground state is in some doubt; see the notes after the results.", "structure": {"cell": {"a": 6.69, "b": 7.901, "c": 7.759, "alpha": 112.07, "beta": 102.63, "gamma": 101.62}, "sites": [["W", "2i", 0.2158, 0.0004, 0.4995], ["Te", "2i", 0.1241, 0.3309, 0.6807], ["Te", "2i", 0.3887, 0.8696, 0.1816], ["Te", "2i", 0.4572, 0.7577, 0.5633], ["Se", "2i", 0.027, 0.886, 0.7089], ["Br", "2i", 0.2481, 0.4028, 0.0803]], "relaxed_in": "r²SCAN+rVV10", "starting_structure": "a calculated one from the Open Quantum Materials Database"}, "values": {"mean_charges_e": {"W": 0.98, "Te": 0.03, "Se": -0.52, "Br": -0.54}, "charges_of_unlike_sites_e": {"Te1": 0.2, "Te2": -0.02, "Te3": -0.1}, "mean_basin_volumes_Å3": {"W": 15.1, "Te": 32.5, "Se": 29.3, "Br": 34.2}}, "ground_state": {"method": "r²SCAN+rVV10", "program": "our DFT code", "energy_above_hull_meV_per_atom": 35, "magnetic_order": "none"}, "notes_on_the_results": {"notes": ["The remaining notes are on the crystal's structure and ground state.", "The crystal's relaxation moved far from the starting structure."]}, "run_times": {"this_property": ["Our DFT code, r²SCAN+rVV10 single point with Bader charges (12 atoms, 112 k-points): 27 s on 16 vCPUs (Intel Xeon)."]}}